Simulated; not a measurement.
{"formula": "BaLaFe2O6", "space_group": "Fm-3m", "property": "orbital make-up of the electronic states", "method": {"name": "r²SCAN+U (U = 2.5 eV on Fe), with Löwdin's projections of the states", "program": "our DFT code", "known_error": "In our tests on eleven compounds of Cr to Ni, VASP's U, which acts on other orbitals than our DFT code's, gave the d states 1 to 9 points more of the valence edge, in one made the lowest empty state another band's, and moved the d states' centre up by up to 0.4 eV and the anion's p down by up to 0.6 in the five where those were compared, while another choice of orbitals often changes a share by 10 to 60% of itself."}, "notes": ["Our DFT code projects the states on free atoms' orbitals, made orthogonal by Löwdin's method, and our own script averages over energy, so counts and shares are approximate.", "A shell's centre is the mean energy of the middle 80% of its filled states, over all its element's atoms, and its marks are the means around their 10% and 90% points. Its count includes its share of the bonds, so a formally empty shell has one too.", "What a shell has below the lowest energy that is counted, as in the 2s bands of N, O and F, is left out, so its count can be short.", "Energies are from the Fermi level, and states are counted down to −12 eV, or −17 for Ba 5p. A shell may have gaps between its marks, so its centre is a mean and needn't be a level. Weight in a distant band can pull a mark far out, and the centre too.", "The U lowers the filled states of the shell that it acts on and raises the empty ones, so these figures depend on its size.", "Densities of states are of both spins, and are converged to about 5%, except beside narrow peaks and in dips. Those at the Fermi level are averaged over about 0.1 eV, so beside a steep edge they take in its tail.", "The rest of the states lies in shells that aren't named, such as most elements' outer s, or in no orbital, as between the atoms. Most metals' empty p shells aren't projected on, so their neighbours' counts and shares take in part of that weight.", "The empty d shell of Ba is projected on for the shares, and not for the counts.", "The d shells of Ba and La are wide enough to take in part of the neighbours' states, so their weight in the filled states and at the Fermi level can be too high.", "The f shell of La is empty in the free atom, so its count is mixed in from other states, and its weight in the filled states and at the Fermi level depends much on the projection.", "These states are calculated without spin–orbit coupling, which would split Ba 5p.", "The remaining notes are on the crystal's structure and ground state.", "r²SCAN+U can choose the wrong magnetic order, or give one to a crystal that really has none."], "caution": "The crystal's structure or ground state is in some doubt; see the notes after the results.", "values": {"filled_shells": {"Ba 5p": {"electrons_per_atom": 5.9, "centre_eV": -10.71, "lower_mark_eV": -11.1, "upper_mark_eV": -8.0}, "La 5d": {"electrons_per_atom": 1.1, "centre_eV": -3.47, "lower_mark_eV": -6.4, "upper_mark_eV": -2.1}, "La 4f": {"electrons_per_atom": 0.2, "centre_eV": -2.56, "lower_mark_eV": -5.1, "upper_mark_eV": -1.4}, "Fe 3d": {"electrons_per_atom": 5.6, "centre_eV": -6.39, "lower_mark_eV": -7.7, "upper_mark_eV": -2.6}, "O 2p": {"electrons_per_atom": 5.1, "centre_eV": -3.04, "lower_mark_eV": -6.0, "upper_mark_eV": -1.4}}, "states_at_the_fermi_level_per_eV_per_atom": 0.12, "mean_states_per_eV_per_atom_in_ranges_from_the_fermi_level": {"−1.5 to 0 eV": 0.3, "−0.3 to 0 eV": 0.1, "0 to 0.3 eV": 0.14, "0 to 1.5 eV": 0.13}, "shares_at_the_fermi_level_percent": {"O 2p": 71, "Fe 3d": 25, "the rest": 4}, "states_at_the_fermi_level_per_eV_per_atom_of_its_element": {"Ba 5d": 0.001, "La 5d": 0.001, "La 4f": 0.002, "Fe 3d": 0.15, "O 2p": 0.15}}, "structure": {"cell": {"a": 7.871}, "sites": [["Ba", "4a", 0, 0, 0], ["La", "4b", 0.5, 0.5, 0.5], ["Fe", "8c", 0.25, 0.25, 0.25], ["O", "24d", 0, 0.25, 0.25]], "relaxed_in": "r²SCAN+U (U = 2.5 eV on Fe)", "starting_structure": "a calculated one from the Materials Project"}, "ground_state": {"method": "r²SCAN+U", "program": "our DFT code", "energy_above_hull_meV_per_atom": 48, "magnetic_order": "antiferromagnetic", "kind_of_order_is_decided_in_this_method": false}, "notes_on_the_results": {"notes": ["Within 1.5 eV of the Fermi level the density of states, per eV and atom and averaged over about 0.1 eV, is highest (0.98) at the lower end of that range. Within 1.5 eV of the Fermi level it is lowest (0.044) at +0.75 eV.", "The remaining notes are on the crystal's structure and ground state.", "Another structure of this formula, one built by analogy with a form of BaLaMn₂O₆, in space group P4/mmm, lies 44 meV per atom below the crystal.", "The magnetic order is undecided, since the lowest states are too close to rank with confidence.", "The electrons with a U may settle in several states, and this is the lowest that a search found in this cell.", "The crystal comes out as a metal with its U, which suits insulators: a U favours moments, and an order of charges or orbitals that would open a gap can be missed."]}, "run_times": {"this_property": ["Our DFT code, r²SCAN+U single point with density of states, 2 runs (40 atoms, 147 k-points, 720-point k-mesh for the density of states, spin-polarised): 1.8 to 5.5 min each on 16 vCPUs.", "Of these, the runs added for the analysis of the shells (methods run: r²SCAN+U) used 88 vCPU-minutes.", "Of these, the runs added for the analysis of the Fermi level (methods run: r²SCAN+U) used 28 vCPU-minutes.", "A calculation may also rest on runs that weren't added for it."]}}